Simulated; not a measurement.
{"material": "amorphous Ta₅₃La₄₇ oxide", "family": "amorphous high-κ oxides", "design": {"base": "Ta", "second": "La", "second_percent": 47, "third": null, "third_percent": 0, "fourth": null, "fourth_percent": 0, "nitrogen": 0}, "nominal_atomic_percent": {"La": 15.51, "O": 67.0, "Ta": 17.49}, "method": "One cell of this glass, which learned potentials quenched from the melt and DFT then relaxed. One cell's values scatter about the glass's. Springs kept the hot anions from pairing. So fast a quench leaves more disorder than a real glass has, and the composition may really crystallise or unmix. VASP then calculated the cells in r²SCAN+rVV10 at one k-point, without spin. A cell counts as relaxed if no force is over 0.15 eV/Å. A learned potential proposes how the ions follow a strain or a field, and directions in which it slides are pinned. That can leave one cell's modulus a fifth too high. The moduli are Voigt's averages, an upper bound. Neighbours are counted within 1.32 times the cation's usual distance to its three nearest anions, and their means are over the cations. The mean bond length averages each kind of bond's median. The formation energy is from the elements' crystals and molecules, whose runs had their own cutoff and k-meshes, with no correction. The electrons' responses are plain r²SCAN's. The spectrum is of independent electrons on a finer mesh, with the empty bands raised by HSE06's shift. Tauc's line is fitted where α is 30,000 to 200,000 per cm, and no gap is given where it ends well below the cells' lowest transitions. The index is at 633 nm, from ε∞ in a finite field, with that spectrum's dispersion.", "check_against_measurements": {"summary": "Against measurements on dense films and bulk glasses of oxides and oxynitrides, this method's mean error, and its root-mean-square error in a change, were: density 1% low and 5% (45 cases); Young's modulus 18% low and 21% (29 cases); index 1% high and 3% (34 cases); dielectric constant κ 3% low and 37% (76 cases); Tauc gap 13% low and 23% (31 cases, and 1 with no value). Over amorphous materials of all sorts, they were 1% high and 2% for 50 bond lengths, and 1% high and 13% for 53 coordination numbers. No formation energy or thermal conductivity was compared.", "properties": {"density": {"bar": "met", "least_change_taken_as_resolved": "12%"}, "Young's modulus": {"bar": "missed, with an error in a change of 21% (23% among films), against a bar of 11% and 64% for predicting no change", "least_change_taken_as_resolved": "26%"}, "refractive index": {"bar": "missed, with an error in a change of 4.1% among films, against a bar of 3.5% and 19% for predicting no change", "least_change_taken_as_resolved": "7%"}, "dielectric constant κ": {"bar": "missed, with an error in a change of 37% (45% among films), against a bar of 15% and 90% for predicting no change", "least_change_taken_as_resolved": "57%"}, "Tauc gap": {"bar": "missed, with an error in a change of 23%, against a bar of 9% and 39% for predicting no change", "least_change_taken_as_resolved": "26%"}, "mean bond length": {"bar": "missed, with an error in a change of 2.7% among films, against a bar of 2% and 22% for predicting no change", "least_change_taken_as_resolved": "4%"}, "mean coordination number": {"bar": "missed, with an error in a change of 13% (15% among films), against a bar of 10% and 69% for predicting no change", "least_change_taken_as_resolved": "17%"}}}, "known_limit": "In the comparison with measurements, five of nine films with much La or Zr had a calculated κ of 1.6 to 1.8 times the measured one, though two of LaLuO₃ had a third too little. So a rise in κ that comes from adding either may not be real.", "atoms_in_the_cell": {"La": 15, "O": 65, "Ta": 17}, "density_g_per_cm3": 7.447, "youngs_modulus_gpa": 85.49, "mean_coordination": 6.594, "mean_bond_length_angstrom": 2.286, "formation_energy_ev_per_atom": -3.424, "bulk_modulus_gpa": 82.41, "shear_modulus_gpa": 32.209, "failures": [], "structure_from_the_learned_potential": {"cubic_cell_side_angstrom": 11.247, "positions_angstrom": {"La": [[9.342, 4.034, 4.603], [1.64, 10.506, 1.18], [0.138, 8.56, 4.371], [7.173, 9.743, 8.721], [4.665, 4.647, 10.636], [6.907, 0.166, 2.869], [2.959, 6.617, 7.354], [1.324, 1.192, 4.569], [0.396, 3.871, 8.537], [6.854, 7.237, 1.428], [10.851, 5.966, 1.345], [2.715, 10.569, 7.879], [7.78, 2.179, 9.548], [4.585, 5.998, 3.97], [0.193, 7.883, 9.201]], "O": [[7.049, 0.653, 6.524], [0.855, 5.978, 8.119], [2.038, 1.945, 7.51], [11.121, 0.786, 11.167], [11.164, 5.985, 3.881], [8.597, 11.244, 9.929], [8.212, 10.355, 4.577], [4.89, 5.593, 6.28], [3.447, 8.042, 3.205], [4.608, 0.845, 7.729], [4.468, 6.619, 9.358], [9.201, 7.829, 1.621], [1.113, 1.452, 2.121], [9.334, 10.693, 7.646], [4.827, 9.468, 8.547], [8.019, 2.417, 2.945], [9.193, 2.824, 0.501], [5.019, 8.076, 5.188], [11.029, 3.759, 2.432], [3.385, 0.113, 5.577], [3.065, 4.396, 8.324], [3.749, 2.89, 0.916], [7.275, 3.898, 5.635], [2.408, 5.738, 5.165], [10.996, 10.797, 5.329], [6.441, 2.91, 0.188], [10.768, 10.222, 2.554], [1.68, 6.511, 11.203], [1.013, 8.027, 2.028], [3.95, 2.458, 9.779], [4.801, 0.843, 1.772], [10.761, 8.103, 6.699], [4.764, 2.877, 6.284], [7.098, 5.606, 10.731], [8.914, 7.667, 8.644], [8.182, 10.623, 1.144], [5.514, 10.407, 4.823], [7.314, 5.974, 7.733], [9.982, 6.215, 10.458], [5.947, 3.598, 8.564], [5.692, 4.022, 2.544], [0.674, 3.576, 11.002], [6.768, 6.778, 3.876], [8.401, 5.146, 2.054], [3.178, 11.244, 10.661], [5.994, 0.499, 10.209], [8.936, 7.855, 4.75], [2.242, 5.494, 2.428], [9.016, 4.182, 8.958], [2.536, 8.415, 8.951], [2.475, 8.853, 5.88], [0.564, 10.356, 8.678], [0.548, 3.434, 5.101], [2.323, 10.38, 3.454], [5.387, 1.709, 4.109], [3.317, 8.741, 0.391], [9.509, 1.828, 5.515], [10.666, 9.515, 10.903], [9.567, 5.56, 6.373], [7.384, 8.549, 6.598], [10.303, 1.825, 8.753], [2.94, 3.197, 3.701], [4.517, 6.383, 1.187], [6.604, 9.1, 2.831], [6.134, 8.496, 10.636]], "Ta": [[6.264, 4.588, 6.963], [4.41, 2.663, 2.677], [4.531, 1.164, 11.077], [3.656, 9.464, 4.571], [7.696, 3.516, 1.537], [4.333, 8.36, 9.989], [9.228, 0.06, 5.875], [6.91, 8.528, 4.659], [8.419, 5.857, 9.443], [9.079, 7.324, 6.603], [11.175, 2.473, 0.984], [1.346, 4.776, 4.023], [10.411, 0.127, 9.427], [9.66, 9.583, 1.236], [5.306, 0.902, 5.903], [3.7, 2.681, 7.887], [2.661, 7.158, 1.4]]}}, "structure_relaxed_by_dft": {"cubic_cell_side_angstrom": 11.14, "positions_angstrom": {"La": [[9.221, 4.078, 4.426], [1.689, 10.497, 1.167], [0.119, 8.453, 4.295], [7.195, 9.66, 8.776], [4.499, 4.633, 10.57], [6.776, 0.003, 2.614], [3.029, 6.648, 7.262], [1.072, 1.144, 4.568], [0.153, 3.943, 7.734], [6.978, 7.233, 1.451], [10.927, 5.807, 1.28], [2.733, 10.508, 7.839], [7.745, 2.194, 9.463], [4.538, 5.919, 3.882], [0.213, 7.842, 9.106]], "O": [[7.076, 0.748, 6.346], [0.901, 5.983, 8.036], [1.987, 1.916, 7.3], [0.126, 0.904, 10.942], [11.048, 5.954, 3.84], [8.642, 0.089, 9.983], [8.063, 10.209, 4.442], [4.9, 5.555, 6.178], [3.318, 7.973, 3.237], [4.633, 0.884, 7.627], [4.487, 6.555, 9.25], [9.394, 7.613, 1.933], [1.137, 1.452, 2.156], [9.191, 10.705, 7.587], [4.862, 9.391, 8.472], [7.846, 2.271, 2.881], [9.079, 2.752, 0.539], [4.898, 7.98, 5.227], [10.948, 3.671, 2.571], [3.357, 0.151, 5.496], [3.079, 4.415, 8.123], [3.634, 2.83, 0.874], [7.286, 3.78, 5.603], [2.379, 5.755, 5.135], [10.798, 10.555, 5.306], [6.274, 2.731, 0.193], [10.549, 10.318, 2.529], [1.828, 6.484, 11.063], [0.99, 8.095, 1.871], [3.855, 2.455, 9.631], [4.551, 0.715, 1.708], [10.629, 7.998, 6.661], [4.745, 2.893, 6.15], [6.988, 5.388, 10.752], [8.805, 7.639, 8.602], [7.968, 9.818, 1.03], [5.465, 10.277, 4.849], [7.305, 5.912, 7.643], [9.708, 6.385, 10.546], [5.913, 3.555, 8.49], [5.571, 3.917, 2.489], [0.611, 3.74, 11.092], [6.692, 6.684, 3.87], [8.295, 5.013, 2.153], [3.155, 11.122, 10.406], [5.986, 0.424, 10.11], [8.781, 7.698, 4.76], [2.21, 5.5, 2.414], [9.006, 4.229, 8.961], [2.556, 8.38, 8.939], [2.415, 8.802, 5.921], [0.545, 10.271, 8.464], [0.517, 3.529, 5.272], [2.146, 10.253, 3.511], [5.344, 1.612, 3.957], [3.438, 8.756, 0.463], [9.615, 1.766, 5.29], [10.715, 9.49, 10.802], [9.595, 5.41, 6.389], [7.303, 8.517, 6.594], [10.223, 1.902, 8.599], [2.856, 3.211, 3.712], [4.543, 6.369, 1.241], [6.251, 8.949, 2.859], [6.189, 8.295, 10.505]], "Ta": [[6.224, 4.506, 6.876], [4.254, 2.568, 2.641], [4.491, 1.159, 10.901], [3.572, 9.413, 4.589], [7.505, 3.446, 1.537], [4.352, 8.295, 9.909], [9.038, 0.073, 5.774], [6.771, 8.443, 4.692], [8.271, 5.842, 9.446], [8.968, 7.194, 6.59], [11.054, 2.468, 1.001], [1.339, 4.735, 4.021], [10.402, 0.214, 9.314], [9.712, 9.306, 1.249], [5.281, 0.919, 5.795], [3.624, 2.687, 7.737], [2.713, 7.189, 1.412]]}}, "run_times": ["melt and quench on the learned potential PET-MAD-S 1.6 (with VASP's single points, to correct its pressure), 6 runs (97 to 103 atoms): 5,415 to 10,249 s each on 4 vCPUs (AMD EPYC, Intel Xeon).", "r²SCAN+rVV10 relaxation in VASP, 6 runs (97 to 103 atoms): 1,253 to 5,724 s each on 16 vCPUs (AMD EPYC, Intel Xeon).", "r²SCAN response to a field in VASP, 4 runs (97 to 103 atoms): 2,781 to 4,690 s each on 16 vCPUs (AMD EPYC).", "r²SCAN+rVV10 force constants in VASP, 4 runs (97 to 103 atoms): 1,028 to 1,327 s each on 16 vCPUs (AMD EPYC).", "r²SCAN+rVV10 elastic constants in VASP, 6 runs (97 to 103 atoms): 1,438 to 5,231 s each on 16 vCPUs (AMD EPYC, Intel Xeon).", "HSE06 levels in VASP, 4 runs (97 to 103 atoms): 390 to 708 s each on 16 vCPUs (AMD EPYC, Intel Xeon).", "r²SCAN optical spectrum in VASP, 4 runs (97 to 103 atoms): 1,143 to 1,573 s each on 16 vCPUs (AMD EPYC).", "r²SCAN response to a field in VASP (again, by damped steps, as the Born charges had missed their sum rule) (103 atoms): 4,617 s on 16 vCPUs (AMD EPYC)."]}